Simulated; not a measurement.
{"formula": "SrPdGa", "space_group": "Pnma", "property": "relaxed structure and formation energy", "method": {"name": "r²SCAN", "program": "dft", "known_error": "On alloys and other crystals with few anions or none in our tests, it missed measured formation enthalpies by 0.05 eV per atom and volumes by 1.5% on average. Its competing phases and elements may have used any of our builds. Put on one zero, their energies agreed within 0.13 meV per atom in nine of ten, but about one magnetic run in fifty ended in another state."}, "notes": ["The hull is built from a list of measured and predicted phases of these elements, in the same method. Most of those were relaxed by a learned potential and then loosely by DFT, which in a few left the potential's cell as it was.", "In our tests the cohesive energies of 22 transition metals missed by 0.4 eV per atom on average, and a compound carries its elements' errors in proportion.", "The states at the Fermi level are averaged over about 0.1 eV.", "The formation energy is relative to fcc Sr (ferromagnetic in r²SCAN, unlike the real metal; the moments lower that metal by about 8 meV per Sr atom), fcc Pd (ferromagnetic in r²SCAN, unlike the real metal; the moments lower that metal by about 10 meV per Pd atom) and α-Ga."], "structure": {"cell": {"a": 7.565, "b": 4.698, "c": 7.533}, "sites": [["Sr", "4c", 0.0135, 0.25, 0.1884], ["Pd", "4c", 0.3286, 0.25, 0.9102], ["Ga", "4c", 0.1767, 0.25, 0.5894]], "relaxed_in": "r²SCAN", "before_relaxation": {"source": "a calculated one from the Alexandria database", "space_group": "Pnma", "cell": {"a": 7.478, "b": 4.551, "c": 8.055}, "sites": [["Sr", "4c", 0.0184, 0.25, 0.1875], ["Pd", "4c", 0.2987, 0.25, 0.8948], ["Ga", "4c", 0.1581, 0.25, 0.5705]]}}, "values": {"formation_energy_eV_per_atom": -0.677, "energy_above_hull_meV_per_atom": 43, "cohesive_energy_eV_per_atom": 3.59, "band_gap_eV": 0.0, "states_at_fermi_level_per_eV_per_atom": 0.59, "unenhanced_sommerfeld_coefficient_mJ_per_K2_per_mol_of_atoms": 1.39, "density_g_per_cm3": 6.54, "volume_Å3_per_atom": 22.31, "magnetic_order": "none", "dimensions_of_bonding": 3, "is_polar": false, "nearest_neighbours_Å": {"Pd–Ga": 2.63, "Sr–Pd": 3.12}, "neighbours": {"Sr": "6 Pd at 3.12 to 3.57 Å, 6 Ga at 3.22 to 3.40 Å and 2 Sr at 3.69 Å", "Pd": "4 Ga (1 at 2.63, 1 at 2.68 and 2 at 2.71 Å) and 6 Sr at 3.12 to 3.57 Å", "Ga": "4 Pd (1 at 2.63, 1 at 2.68 and 2 at 2.71 Å) and 6 Sr at 3.22 to 3.40 Å"}, "shortest_distances_of_other_pairs_Å": {"Pd–Pd": 3.75, "Ga–Ga": 3.81}, "lowest_mixture_of_other_formulas": [{"formula": "Sr3Pd3Ga2", "space_group": "Pnma", "share_of_atoms": 0.667, "formation_energy_eV_per_atom": -0.717, "structure_is_from": "Alexandria"}, {"formula": "SrGa2", "space_group": "P6/mmm", "share_of_atoms": 0.167, "formation_energy_eV_per_atom": -0.602, "structure_is_from": "the Materials Project"}, {"formula": "SrPd3Ga2", "space_group": "P6/mmm", "share_of_atoms": 0.167, "formation_energy_eV_per_atom": -0.812, "structure_is_from": "OQMD"}], "energy_above_that_mixture_meV_per_atom": 36}, "notes_on_the_results": {"notes": ["DFT reaches this structure both by itself and after a learned potential has taken the relaxation's first steps. No distortion of lower symmetry was looked for, except any that an order of spins or orbitals brings, so the crystal may be unstable against one.", "The crystal lies 43 meV per atom above another structure of this formula, one built by analogy with a form of LaNiGa, in space group P2_1/c. That structure has a formation energy of −0.720 eV per atom and 24.0 Å³ per atom, and is listed with 12 atoms in its primitive cell. On its own mesh of k-points, that structure's gap is zero in r²SCAN.", "No lower state came from starting with parallel or opposed spins."]}, "run_times": {"relaxation_and_ground_state": ["r²SCAN single point, 9 runs (12 atoms): from 8 s (128 k-points, light settings) to 34 s (128 k-points, spin-polarised, light settings) on 4 vCPUs (AMD EPYC), summing to 3.1 min.", "r²SCAN single point, 3 runs (spin-polarised, light settings): from 15 s (12 atoms, 128 k-points) to 25 s (24 atoms, 64 k-points) on 16 vCPUs (AMD EPYC), summing to 65 s.", "r²SCAN relaxation, 3 runs (12 atoms): from 16 s (144 k-points, 6 steps) to 28 s (144 k-points, 13 steps) on 16 vCPUs, summing to 68 s.", "r²SCAN relaxation (12 atoms, 54 k-points, 4 steps): 10 s on 4 vCPUs (AMD EPYC).", "r²SCAN single point with band energies (12 atoms, 160 k-points, bands at 141 k-points): 19 s on 16 vCPUs (AMD EPYC).", "Together these used 53 vCPU-minutes."]}}